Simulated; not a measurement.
{"formula": "CaGa2O4", "space_group": "Pna2_1", "property": "point defect", "of": {"defect": "Ga vacancy", "site": ["Ga", "4a", 0.1517, 0.2399, 0.3458]}, "method": {"name": "r²SCAN supercell at one k-point, searched from several starting structures in PBEsol, corrected for its size, and set against HSE06's band edges", "program": "VASP 6.6.1, with our DFT code for the band edges and the permittivity, and pydefect 0.10.1 for the correction", "known_error": "This sort of defect wasn't checked systematically, but donors' levels deeper than 0.1 eV were 0.4 eV from measured ones on average, and anion vacancies' 0.6 eV; formation energies were 0.5 eV off for Schottky and Frenkel pairs, nearly all in halides, and a like calculation of neutral oxygen vacancies was 0.8 eV off."}, "notes": ["The remaining notes are on the crystal's structure and ground state.", "The gap in r²SCAN is typically 20 to 30% too narrow, by our tests."], "caution": "Some of these results are doubtful; see the notes after them.", "values": {"host_band_gap_eV": 4.87, "stable_charges": [3, 2, 1, -1, -3], "further_charges_may_be_stable": true, "transition_levels": [{"charges": "+3/+2", "above_valence_band_eV": 0.46, "below_conduction_band_eV": 4.41}, {"charges": "+2/+1", "above_valence_band_eV": 1.08, "below_conduction_band_eV": 3.79}, {"charges": "+1/-1", "above_valence_band_eV": 2.33, "below_conduction_band_eV": 2.54}, {"charges": "-1/-3", "above_valence_band_eV": 2.49, "below_conduction_band_eV": 2.38}], "formation_energy_with_fermi_level_at_valence_band_top_eV": {"+3": 1.05, "+2": 1.51, "+1": 2.59, "0": 4.95, "-1": 7.26, "-2": 9.77, "-3": 12.24}, "formation_energy_with_fermi_level_in_mid_gap_eV": 4.82, "growth_for_these_energies": {"favours_the_defect": "most", "chemical_potentials_from_elements_at_0_K_eV": {"Ga": -3.61}, "in_equilibrium_with": ["O₂ gas at 1000 K and 1 bar", "solid Ca₃Ga₄O₉ from the Materials Project"]}, "opposite_growth": {"chemical_potentials_from_elements_at_0_K_eV": {"Ga": -0.09}, "in_equilibrium_with": ["solid Ca₃Ga₄O₉ from the Materials Project", "solid GaO from our own calculations"], "adds_to_formation_energy_eV": 3.52}, "unpaired_electrons": {"+3": 0, "+2": 1, "+1": 0, "-1": 0, "-3": 0}, "capture_of_a_carrier": {"charge_before": -3, "captures": "hole", "zero_phonon_line_eV": 2.47, "relaxation_energy_eV": 0.76, "mean_phonon_energy_meV": 43, "huang_rhys_factor": 17.7, "classical_barrier_to_nonradiative_capture_eV": 0.96, "emission_peak_if_radiative_eV": 1.71, "emission_width_at_300_K_eV": 0.52}}, "structure": {"cell": {"a": 10.329, "b": 7.727, "c": 9.133}, "sites": [["Ca", "4a", 0.1144, 0.0027, 0], ["Ca", "4a", 0.1796, 0.4933, 0.0482], ["Ga", "4a", 0.094, 0.6853, 0.6717], ["Ga", "4a", 0.1166, 0.2838, 0.6729], ["Ga", "4a", 0.129, 0.6917, 0.3448], ["Ga", "4a", 0.1517, 0.2399, 0.3458], ["O", "4a", 0.0314, 0.4764, 0.6081], ["O", "4a", 0.0423, 0.2404, 0.8529], ["O", "4a", 0.047, 0.1729, 0.1944], ["O", "4a", 0.0921, 0.1338, 0.5157], ["O", "4a", 0.1798, 0.6578, 0.8443], ["O", "4a", 0.1974, 0.4706, 0.3193], ["O", "4a", 0.2058, 0.7455, 0.5223], ["O", "4a", 0.2037, 0.7946, 0.1789]], "relaxed_in": "r²SCAN", "starting_structure": "a measured one from the Crystallography Open Database"}, "ground_state": {"method": "r²SCAN", "program": "our DFT code", "energy_above_hull_meV_per_atom": 0, "magnetic_order": "none"}, "notes_on_the_results": {"notes": ["Charges from +3 to −3 were calculated, in a supercell of 112 atoms whose images lie 12.0 Å apart. There, at one mean-value k-point, away from Γ, VASP relaxed 57 defect structures with PBEsol, and then, with r²SCAN, the best at each charge that the defect held. A relaxation stops, often at its first step in the second functional, once it is predicted to gain under 4 meV more in the first or 8 meV in the second, and that gain is counted. One that runs out of steps may have up to 50 meV left. The size correction (after Kumagai and Oba) uses a static permittivity of 10.7 to 12.6 by axis. Of three sites it is on the one that is lowest at a charge of −3, by 0.42 and 0.88 eV in PBEsol. Its other charges were started only there, and on another site its levels may differ. Of the four sites that Ga has, only three were calculated.", "Aligned by the mean electrostatic potential, HSE06's valence-band top lies 0.78 eV below r²SCAN's, and its conduction-band bottom 0.34 eV above r²SCAN's, whose gap is 3.75 eV with the supercell's settings. Unless it is said below, a deep level stays put while those edges move, so its depth changes by that edge's shift.", "The level (+1/−1) takes more than one electron at once, but there the charge 0 lies 0.02 eV higher, so near that a negative U isn't shown. The level (−1/−3) takes more than one electron at once, but there the charge −2 lies 0.02 eV higher, so near that a negative U isn't shown.", "At a charge of −3, one O atom nearby moves 1.0 Å away from the site, and then has 2 Ga at 1.80 to 2.31 Å and 2 Ca at 2.29 to 2.45 Å, while 3 other O atoms move 0.5 to 1.0 Å. At a charge of −1, one O atom nearby moves 1.1 Å, and then has 1 O at 1.50 Å, while 4 other O atoms move 0.6 to 0.7 Å. At a charge of +1, one O atom nearby moves 2.3 Å, into the empty site, and then has 2 O at 1.46 to 1.50 Å, while 2 other O atoms move 1.4 to 2.1 Å. At a charge of +2, with one unpaired electron and 78% of the atoms' spin on three O, one O atom nearby moves 2.3 Å towards the site, and then has 2 Ga at 1.86 Å and 1 Ca at 2.30 Å, while 2 other O atoms move 1.5 to 2.2 Å, and 3 atoms have between them formed 2 O–O bonds of 1.37 to 1.41 Å. At a charge of +3, one O atom nearby moves 1.7 Å, into the empty site, and then has 2 O at 1.37 to 1.46 Å, while 2 other O atoms move 0.9 to 1.2 Å, and 4 atoms have between them formed 3 O–O bonds of 1.37 to 1.51 Å.", "At a charge of −3 the defect can capture a hole from the valence-band top, which frees 2.47 eV. The atoms then move, by 2.9 amu^½ Å in mass-weighted distance, and give 0.76 eV to phonons, so the emission peaks at 1.71 eV. Of that relaxation, 0.35 eV is the correction for the cell's size, mostly for the ions' polarisation beyond it. The motion and its forces are only those within the cell. By the forces that set off that motion, the phonons' mean energy is 43 meV, and so the Huang–Rhys factor is 18. That makes the band 0.43 eV wide at half its height in the cold, and 0.52 eV at 300 K. The two states' parabolas cross 0.96 eV up, which is the classical barrier to capture without light. Any error in HSE06's gap passes into these energies. This capture is at the level (−2/−3), 2.47 eV above the valence-band top and 2.40 eV below the conduction-band bottom. That isn't among the levels above, since the state at a charge of −2 misses being stable by 0.02 eV where it comes nearest. In that state, with one unpaired electron and 89% of the atoms' spin on two O, one O atom nearby moves 1.0 Å away from the site, and then has 2 Ga at 1.80 to 2.33 Å and 2 Ca at 2.27 to 2.43 Å, while 3 other O atoms move 0.6 to 1.0 Å. Stiff modes rule the phonons' mean energy, so the Huang–Rhys factor is a lower bound. The hole is taken from its band's edge, though by this method it first traps itself in this crystal, by 1.08 eV, which would lower the zero-phonon line by as much. In our tests in GaN, this method's emission peaks were 0.15 to 0.9 eV too low.", "At a charge of +3 and +1 at least one starting structure didn't settle, or rearranged the whole cell, and is left out. At a charge of −1 or above, the vacancy's holes can bond the anions around it in many ways. So further starting structures brought those anions together, or moved one towards the empty site. The most promising new structures, if any, were also relaxed in r²SCAN, and count where it finds them clearly lower. A still lower one isn't ruled out.", "O₂ is taken as no richer than at 1000 K and 1 bar, and all else is at 0 K. With the Fermi level less than 0.79 eV below the conduction-band bottom its energy is below zero, so it would form until it had pushed the Fermi level back.", "The size correction reaches 1.5 eV, so the energy at a charge of −3 is less sure. The level (+3/+2) lies inside r²SCAN's own valence band, and would leave the gap if it moved with that edge to HSE06's. By this method, the last hole at a charge of +3 and +2 is bound hardly more deeply, if at all, than one that traps itself in the perfect crystal, which gains 1.08 eV with its self-interaction avoided. So it may belong or pass to the host, and those charges may not be stable. Only the nearest neighbours are listed, so longer bonds may be left out. HSE06 often makes so wide a gap too narrow, by a few tenths of an eV or, in the widest, by over 2 eV, so levels may lie further from one edge or both than is given, and one just inside the true gap may be missed. The edges' error also passes into the formation energies of charged states, and of those with a shallow or localised carrier."]}, "run_times": {"this_property": ["Our DFT code, r²SCAN single point (56 atoms, 3×3×3 k-mesh): 32 s on 4 vCPUs (AMD EPYC 9R05).", "Our DFT code, HSE06 single point (56 atoms, 8 k-points): 94 s on 32 vCPUs (AMD EPYC).", "Our DFT code, r²SCAN single point with band energies (56 atoms, 36 k-points, bands at 4 k-points): 30 s on 16 vCPUs (Intel Xeon).", "Our DFT code, r²SCAN DFPT Γ-point phonons, permittivity and Born charges with their ground state (56 atoms, 3×3×3 k-mesh, further k-points of its own for the field's response): 15 min on 16 vCPUs (Intel Xeon).", "pydefect, finite-size charge corrections, 64 runs: 2 to 4 s each on 4 vCPUs, summing to 2.5 min.", "Its runs, timed or not, include those on the perfect crystal, and any on an element, but not those behind its hull of competing phases."]}}